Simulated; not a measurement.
{"formula": "BPO4", "space_group": "I-4", "property": "an insulator's band gap by Slater's half-occupation idea, a semilocal stand-in for GW", "method": {"name": "the DFT-1/2 method, starting from the crystal as relaxed in r²SCAN", "program": "VASP 6.6.1; Quantum ESPRESSO 7.5 for the free atoms' tabulated potentials", "run_in": "PBEsol-1/2", "in_general": "Ferreira, Marques and Teles's method (2008) adds to PBEsol the change in an atom's potential on losing half an electron, cut off to give the widest gap. It is self-consistent, without spin–orbit coupling. Quantum ESPRESSO's atomic code gives that change in the potential, and VASP the levels. Our own scripts trim the change, add it to the PAW data, choose the shells and radii, and find the band edges.", "caveats": ["Its base functional and its rule for d shells were kept here partly because the alternatives overshot measured gaps further, and this crystal may have been among those compared."]}, "values": {"band_gap_in_PBEsol-1/2_in_eV": 10.04, "excess_of_the_least_direct_gap_over_the_band_gap_in_PBEsol-1/2_in_eV": 0.1}, "structure": {"cell": {"a": 4.352, "c": 6.659}, "sites": [["B", "2a", 0, 0, 0], ["P", "2c", 0, 0.5, 0.25], ["O", "8g", 0.1387, 0.2414, 0.1231]], "relaxed_in": "r²SCAN", "starting_structure": "a measured one from the Crystallography Open Database"}, "notes_on_the_results": {"notes": ["Band gap in PBEsol-1/2, by VASP, on the structure that r²SCAN gave: 10.04 eV, indirect, from the zone-boundary point k = (0, 0, 1) to Γ. The least direct gap is 10.14 eV, at Γ. Here k is in the reciprocal axes of the conventional cell.", "In plain PBEsol, the valence top's projection on the atoms' orbitals is 96% O p. Half an electron was taken from O 2p.", "The radius was scanned on a coarser k-mesh, where plain PBEsol gives a gap of 7.46 eV. With O 2p's potential cut off at 1.06, 1.24 and 1.45 Å, the gap is 9.49, 9.99 and 9.92 eV, so 1.32 Å was taken, at the peak of a curve through those.", "With the correction, the projection is 96% O p at the valence top, and 42% O s, 32% P s and 15% O p at the conduction bottom. Only 57% of the bottom projects on the atoms' orbitals, so much of it lies outside their spheres, which those shares don't show.", "Band gap in r²SCAN itself, by our DFT code in the ground state: 8.26 eV, indirect, from the zone-boundary point k = (0, 0, 1) to Γ."]}, "run_times": {"this_calculation": ["VASP, PBEsol-1/2 ground state and band-edge search, with the coarser runs that choose the correction (6 atoms, 144 k-points): 35 s on 16 vCPUs (Intel Xeon)."]}}